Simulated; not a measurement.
{"step": "SiCl3OCH(CH2N(CH3)2)(CH3)* → dmap* + SiCl3*", "abbreviations": {"dmap": "1-dimethylamino-2-propoxide, C5H12NO"}, "face": "NiSi₂(111)", "about": "Part of a network of reactions for the thermal atomic layer deposition of NiSi2 on itself. In rev-vdW-DF2 it had the lowest surface energy of 18 endings of 9 low-index faces that aren't polar, each in its smallest cell, at chemical potentials midway between those of the film's equilibria with its two neighbouring solids. In rev-vdW-DF2's tests of this slab with Cl, CO and an adatom, a finer k-mesh than the energies' moved an energy of adsorption by up to 0.02 eV (2.5%), a wider cell (where the site was the same) by 0.009 eV (1.1%), and more held layers by 0.01 eV (1.2%), where the percentages are of those energies' mean size.", "method": "Plane-wave PAW DFT in our DFT code. rev-vdW-DF2 made the structures and vibrations, from starts that learned potentials proposed, and r²SCAN+rVV10, optB88-vdW and RPBE are single points on those structures. optB88-vdW is close kin to rev-vdW-DF2, so their agreement shows little, and RPBE has no dispersion, so it binds large fragments too weakly. A star marks what is adsorbed. Each fragment is alone in its cell on a clean face, where a film that grows is crowded and rough. Energies are electronic, with no zero-point energy unless they say so. The slab is Ni48Si96, with its lowest 72 atoms held, in a cell of 1.54 nm² by 30 Å, with a dipole correction. Its k-mesh is 2×2 shifted for structures and 2×2 shifted for energies, which are extrapolated from a Gaussian smearing of 0.2 eV. Each energy had a search for lower electronic states. rev-vdW-DF2's also tested for a magnet, and the other methods have spin only where it found one. Wavenumbers are with the slab held still, so by the reduced mass the stretch of a bond to one of its atoms is too low, by up to about half where that atom is much the lighter. Reactants and products are each at their lowest found, and apart, from runs that aren't among those timed here. For a metal complex that any cycle doses, a whole silane, H2, O2, O3 and N2O, that is only among the forms in which it lands from the gas. Free molecules and solids were relaxed in rev-vdW-DF2 too, in cells and meshes of their own, and each method has one cutoff for them and the slab. Atoms count as bonded within 1.22 times the sum of their covalent radii plus 0.1 Å, and hollows of different stacking aren't told apart.", "search": "The learned potential PET-MAD began 36 scans and 80 guesses with the bonds half made, and refined the lowest, which it also tried at 24 other places. Another learned potential climbed from 32 copies of the lowest tops. DFT tried 2 of the lowest paths, and a lower one may exist. Moves between sites and conformers are taken to be faster than the step. One calculator jumped between all these structures, which is the likely cause of any warning on its trajectory's energy.", "known_errors": ["Against 15 barriers of small molecules on Ru, Rh, Ir and NiAl, derived from measurements (three are those of functionals that match molecular beams, one of them RPBE), the mean absolute error was 0.41 eV (46% of the mean size) in rev-vdW-DF2, 0.50 (55%) in r²SCAN+rVV10, 0.35 (39%) in optB88-vdW and 0.16 (18%) in RPBE. On average rev-vdW-DF2 put the 7 from the gas 0.56 eV (77%) too low, the 5 splittings on the surface 0.29 eV (31%) too low and the 3 recombinations 0.28 eV (22%) too high. In rev-vdW-DF2, 29 differences between them of over 0.2 eV (0.87 on average) were 58% off, and 86% had the right sign. So rev-vdW-DF2 missed our pass mark (0.2 eV and 25%, with differences under 50% off and 85% right in sign). RPBE met it. Trends between faces are barely tested. No measured case had a halogen, a precursor or a large ligand, or was on Mo or a silicide.", "A random 162 steps were searched again on PET-MAD alone, about three times as hard and from another seed. In rev-vdW-DF2 its top was over 0.1 eV lower (about 14% of a typical barrier) in 24, and that much higher in 11. Only 10 of the lower ones were converged saddles that lead to the products, and those were at most 0.5 eV lower.", "As a test of the program alone, VASP made r²SCAN+rVV10 single points on the same structures for 1099 steps of smaller fragments without spin. Its barriers differed from our DFT code's by a mean 0.004 eV (0.6% of their mean size), and by at most 0.03."], "outcome": "On the lowest proposed path DFT couldn't converge this step's saddle, so the barrier is only an estimate, which may be too high or too low. The top is no stationary point: DFT relaxed it with its reacting coordinates held where PET-MAD's path was highest, and with springs on any other bond within the adsorbate that was about to part. ", "reaction_energy_eV": {"rev-vdW-DF2": -0.71, "r²SCAN+rVV10": -0.78, "optB88-vdW": -0.71, "RPBE": -0.39, "range": "0.39 eV, 60% of their mean size (0.07 eV without RPBE)", "signs": "agree"}, "in_rev-vdW-DF2": {"apart": {"SiCl3OCH(CH2N(CH3)2)(CH3)*": "N to 1 Si", "dmap*": "O to 1 Si; N to 1 Si", "SiCl3*": "Si to 1 Si"}, "at_the_top": {"bonds_to_the_slab_Å": {"N10–Si(s)": [2.31], "O19–Si(s)": [1.91]}, "own_bonds_Å": {"C1–C5": 1.52, "C5–C7": 1.53, "C7–N10": 1.51, "N10–C11": 1.49, "N10–C15": 1.48, "C5–O19": 1.49, "O19–Si20": 1.8, "Si20–Cl21": 2.1, "Si20–Cl22": 2.18, "Si20–Cl23": 2.15}, "bader_charge_e": -0.63, "bader_charges_e": {"C1": 0.02, "C5": 0.36, "C7": 0.28, "N10": -0.99, "C11": 0.28, "C15": 0.29, "O19": -1.39, "Si20": 2.34, "Cl21": -0.74, "Cl22": -0.7, "Cl23": -0.72}, "work_function_eV": {"clean": 4.74, "with_it": 4.29}, "largest_move_of_a_slab_atom_Å": 0.19}}, "notes": ["SiCl3OCH(CH2N(CH3)2)(CH3)* is taken as it lands from the gas, with no full bond from its Si to the slab. A form with one may be much lower, and may be the one in which it lands on another face.", "Whatever has over nine atoms other than H is in a wider cell than the rest. Each energy is taken against its own cell's clean slab.", "In RPBE the reactant lies above the free molecule at this structure, so that method's rates here mean little."], "run_times": ["a search for a fragment's poses with the learned potential PET-MAD (167 atoms): 1,816 s on 16 vCPUs (AMD EPYC).", "a search for a step's saddles with the learned potential PET-MAD (167 atoms): 9,364 s on 16 vCPUs (Intel Xeon).", "rev-vdW-DF2 search for a saddle and its ends in our DFT code, with the learned potential PET-MAD choosing the steps, 2 runs (167 atoms): 1,382 to 10,303 s each on 16 vCPUs (AMD EPYC).", "rev-vdW-DF2 relaxation of a slab in our DFT code (144 atoms): 56 s on 16 vCPUs (AMD EPYC).", "rev-vdW-DF2 single point on a slab in our DFT code, with a search for lower electronic states, 3 runs (144 to 167 atoms): 43 to 596 s each on 16 vCPUs (AMD EPYC, Intel Xeon).", "r²SCAN+rVV10 single point on a slab in our DFT code, with a search for lower electronic states, 2 runs (144 to 167 atoms): 229 to 816 s each on 16 vCPUs (AMD EPYC, Intel Xeon).", "optB88-vdW single point on a slab in our DFT code, with a search for lower electronic states, 2 runs (144 to 167 atoms): 49 to 213 s each on 16 vCPUs (AMD EPYC, Intel Xeon).", "RPBE single point on a slab in our DFT code, with a search for lower electronic states, 2 runs (144 to 167 atoms): 35 to 61 s each on 16 vCPUs (AMD EPYC).", "searches for saddles and their ends with a learned potential, and not DFT (167 atoms): 50 s on one shared H100.", "rev-vdW-DF2 force constants of an adsorbate by finite differences in our DFT code, 4 runs (167 atoms): 1,181 to 2,964 s each on 16 vCPUs (AMD EPYC, Intel Xeon)."]}